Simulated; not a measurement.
{"formula": "TiCr2", "space_group": "P6_3/mmc", "property": "relaxed structure and formation energy", "method": {"name": "r²SCAN", "program": "dft", "known_error": "On alloys and other crystals with few anions or none in our tests, it missed measured formation enthalpies by 0.05 eV per atom and volumes by 1.5% on average. Its competing phases and elements may have used one too. Put on one zero, their energies agreed within 0.13 meV per atom in nine of ten, but about one magnetic run in fifty ended in another state."}, "notes": ["A learned potential took the relaxation's first steps, and DFT finished it. No distortion of lower symmetry was looked for, except any that an order of spins or orbitals brings, so the crystal may be unstable against one.", "The hull is built from a list of measured and predicted phases of these elements, in the same method. Most of those were relaxed by a learned potential and then loosely by DFT, which in a few left the potential's cell as it was.", "In our tests the cohesive energies of 22 transition metals missed by 0.4 eV per atom on average, and a compound carries its elements' errors in proportion.", "The states at the Fermi level are averaged over about 0.1 eV.", "A label such as Ti1 counts that element's sites, in the structure's order.", "The formation energy is relative to ω-Ti (lower in r²SCAN than its usual form) and antiferromagnetic bcc Cr.", "A real form can lie above another if it is made at high pressure or temperature. DFT can also misrank two forms, as r²SCAN puts rutile above anatase, and hcp Co above bcc.", "r²SCAN puts the magnetic metals Cr, Fe and Co too low in energy beside many of their compounds, so one that has been made can seem unstable, most of all where that element is among its competing phases. In our tests, the formation energies of CoSb, Co₂P, Zr₂Co, HfCo₂, FeGe, FeSi and Cr₃Si lay about 0.1 to 0.2 eV per atom above measured ones, but those of Pt's alloys with Cr or Fe (CrPt₃, FePt, FePt₃ and Fe₃Pt) lay about as far below."], "caution": "Some of these results are doubtful; see the notes after them.", "values": {"formation_energy_eV_per_atom": 0.091, "energy_above_hull_meV_per_atom": 91, "cohesive_energy_eV_per_atom": 3.8, "band_gap_eV": 0.0, "states_at_fermi_level_per_eV_per_atom": 0.52, "unenhanced_sommerfeld_coefficient_mJ_per_K2_per_mol_of_atoms": 1.23, "density_g_per_cm3": 6.35, "volume_Å3_per_atom": 13.24, "magnetic_order": "none", "dimensions_of_bonding": 3, "is_polar": false, "nearest_neighbours_Å": {"Cr–Cr": 2.37, "Ti–Cr": 2.79}, "neighbours": {"Ti1": "12 Cr (3 at 2.79, 3 at 2.83 and 6 at 2.84 Å) and 4 Ti (3 at 2.95 and 1 at 2.97 Å)", "Ti2": "12 Cr (3 at 2.82, 6 at 2.83 and 3 at 2.84 Å) and 4 Ti (1 at 2.94 and 3 at 2.95 Å)", "Cr1": "6 Cr (3 at 2.39 and 3 at 2.44 Å) and 6 Ti (3 at 2.83 and 3 at 2.84 Å) [icosahedron]", "Cr2": "6 Cr (2 at 2.39 and 4 at 2.42 Å) and 6 Ti (2 at 2.82 and 4 at 2.84 Å) [icosahedron]", "Cr3": "6 Cr (2 at 2.37, 2 at 2.44 and 2 at 2.46 Å) and 6 Ti (2 at 2.79 and 4 at 2.83 Å) [icosahedron]"}, "lowest_mixture_of_other_formulas": [{"formula": "Cr", "share_of_atoms": 0.667}, {"formula": "Ti", "share_of_atoms": 0.333}], "energy_above_that_mixture_meV_per_atom": 91}, "measured": ["Measured at an unlisted temperature: a = 4.932 Å and c = 16.010 Å (Dopovidi Akademii Nauk Ukrains'koi RSR, Seriya A: Fiziko-Tekhnichni ta Matematichni Nauki, page 837, 1970; COD 1525360). The relaxed volume is 5.8% smaller. In the measured cell, the relaxed fractional coordinates put every atom within 0.03 Å of its measured place.", "Measured: volume 14.05 Å³/atom (diffraction)."], "structure": {"cell": {"a": 4.836, "c": 15.685}, "sites": [["Ti", "4e", 0, 0, 0.0947], ["Ti", "4f", "1/3", "2/3", 0.1564], ["Cr", "4f", "1/3", "2/3", 0.6235], ["Cr", "6g", 0.5, 0, 0], ["Cr", "6h", 0.8365, 0.673, 0.25]], "relaxed_in": "r²SCAN", "before_relaxation": {"source": "a measured one from the Crystallography Open Database", "space_group": "P6_3/mmc", "cell": {"a": 4.932, "c": 16.01}, "sites": [["Ti", "4e", 0, 0, 0.094], ["Ti", "4f", "1/3", "2/3", 0.156], ["Cr", "4f", "1/3", "2/3", 0.625], ["Cr", "6g", 0.5, 0, 0], ["Cr", "6h", 0.833, 0.666, 0.25]]}}, "notes_on_the_results": {"notes": ["Its volume ends 6% smaller than in the measured structure from which it began, which is beyond the usual error.", "Another structure of this formula, one from the Materials Project in space group Fd-3m, lies 9 meV per atom below the crystal. That structure has a formation energy of 0.082 eV per atom and 13.2 Å³ per atom, and is listed with 6 atoms in its primitive cell. On its own mesh of k-points, that structure's gap is zero in r²SCAN. The Materials Project or the COD lists a sample in that space group.", "The relaxed crystal is itself among the listed phases, one from the Materials Project, and the Materials Project or the COD lists a sample in its space group.", "No lower state came from starting with parallel or opposed spins."]}, "run_times": {"relaxation_and_ground_state": ["r²SCAN single point, 2 runs (24 atoms): 29 s (192 k-points, light settings) and 44 s (50 k-points, spin-polarised) on 4 vCPUs (AMD EPYC).", "r²SCAN single point, 22 runs: from 14 s (24 atoms, 192 k-points, spin-polarised, light settings) to 3.3 min (48 atoms, 96 k-points, spin-polarised, light settings) on 16 vCPUs (AMD EPYC), summing to 20 min.", "r²SCAN relaxation, 6 runs (24 atoms): from 13 s (192 k-points, 4 steps) to 2.7 min (192 k-points, spin-polarised, 10 steps) on 16 vCPUs (AMD EPYC), summing to 6.8 min.", "r²SCAN single point, 4 runs (24 atoms, 147 k-points, spin-polarised, light settings): 38 s to 9.3 min each on 16 vCPUs (AMD EPYC), summing to 15 min.", "r²SCAN single point with band energies (24 atoms, 192 k-points, bands at 90 k-points): 15 s on 16 vCPUs (AMD EPYC).", "Together these used 11 vCPU-hours."]}}